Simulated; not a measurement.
{"formula": "Ge2ON2", "space_group": "Cmc2_1", "property": "orbital make-up of the electronic states", "method": {"name": "r²SCAN, with Löwdin's projections of the states", "program": "our DFT code", "known_error": "In our tests on 61 crystals, our DFT code and VASP agreed within 0.05 eV on a centre and 1 point on a share nine times in ten, but another choice of orbitals often changes a share by 10 to 60% of itself, and typically moves a centre by 0.1 eV, or by 0.3 for an early metal's d and 0.7 for a metal's p."}, "notes": ["Our DFT code projects the states on free atoms' orbitals, made orthogonal by Löwdin's method, and our own script averages over energy, so counts and shares are approximate.", "A shell's centre is the mean energy of the middle 80% of its filled states, over all its element's atoms, and its marks are the means around their 10% and 90% points. Its count includes its share of the bonds, so a formally empty shell has one too.", "What a shell has below the lowest energy that is counted, as in the 2s bands of N, O and F, is left out, so its count can be short.", "Energies are from the valence-band top, and states are counted down to −12 eV, or −17 for Ge 4s. A shell may have gaps between its marks, so its centre is a mean and needn't be a level. Weight in a distant band can pull a mark far out, and the centre too.", "The shares of the highest filled and the lowest empty state are means over any states that are degenerate with them. Those within 0.3 eV can differ, since a flatter band nearby can outweigh that state.", "The rest of the states lies in shells that aren't named, such as most elements' outer s, or in no orbital, as between the atoms.", "The remaining notes are on the crystal's structure and ground state.", "The gap in r²SCAN is typically 20 to 30% too narrow, by our tests."], "caution": "The crystal's structure or ground state is in some doubt; see the notes after the results.", "values": {"filled_shells": {"Ge 4s": {"electrons_per_atom": 0.8, "centre_eV": -9.52, "lower_mark_eV": -16.0, "upper_mark_eV": -5.2}, "Ge 4p": {"electrons_per_atom": 1.1, "centre_eV": -4.29, "lower_mark_eV": -6.9, "upper_mark_eV": -1.9}, "O 2p": {"electrons_per_atom": 5.0, "centre_eV": -2.76, "lower_mark_eV": -6.7, "upper_mark_eV": -1.0}, "N 2p": {"electrons_per_atom": 4.4, "centre_eV": -2.87, "lower_mark_eV": -7.2, "upper_mark_eV": -0.3}}, "shares_within_0.3_eV_of_the_valence_band_top_percent": {"N 2p": 84, "O 2p": 11, "Ge 4p": 2, "the rest": 3}, "shares_within_0.3_eV_of_the_conduction_band_bottom_percent": {"Ge 4s": 53, "O 2p": 5, "N 2p": 4, "Ge 4p": 3, "the rest": 34}, "shares_of_the_highest_filled_state_percent": {"N 2p": 94, "O 2p": 2, "Ge 4p": 1, "the rest": 3}, "shares_of_the_lowest_empty_state_percent": {"Ge 4s": 56, "O 2p": 5, "N 2p": 2, "Ge 4p": 1, "the rest": 36}}, "structure": {"cell": {"a": 9.33, "b": 5.775, "c": 5.124}, "sites": [["Ge", "8b", 0.1751, 0.1542, 0], ["O", "4a", 0, 0.2404, 0.0817], ["N", "8b", 0.2083, 0.1283, 0.6508]], "relaxed_in": "r²SCAN", "starting_structure": "a measured one from the Crystallography Open Database"}, "ground_state": {"method": "r²SCAN", "program": "our DFT code", "energy_above_hull_meV_per_atom": 4, "magnetic_order": "none"}, "notes_on_the_results": {"notes": ["The remaining notes are on the crystal's structure and ground state.", "Only estimates put some other structures of this formula higher, so one may still be lower. They rest partly on a stored DFT result in VASP's r²SCAN, shifted by a fit to the scale of our DFT code's r²SCAN, and partly on structures that a learned potential relaxed, and DFT didn't."]}, "run_times": {"this_property": ["Our DFT code, r²SCAN single point with density of states (10 atoms, 5×5×5 k-mesh, 11×11×11 k-mesh for the density of states): 10 s on 16 vCPUs (AMD EPYC)."]}}